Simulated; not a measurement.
{"material": "amorphous TiO₂ on GaSb", "family": "amorphous insulators on silicon, germanium and other cubic channels", "design": {"channel": "GaSb", "host": "Ti", "guest": null, "share": 0.5, "nitrogen": 0}, "what": "one periodic stack of amorphous TiO₂ and GaSb(001), with two interfaces", "formula": "Ga48Ti52O116Sb40", "method": "A stack is periodic, with two abrupt interfaces on GaSb(001), and has no native oxide, interlayer, hydrogen or fixed charge. Both of the channel's faces end in Ga. The insulator has just enough extra anions to take the electrons of the faces' cut bonds. The insulator was melted and quenched between the faces by the learned potential PET-MAD, with every mass set to 25 u, under restraints that keep the channel whole, its back bonds free of anions, the anions apart and the film unpolarised. Then r²SCAN relaxed it for up to about eight steps at one k-point, with the channel's inner planes held, and lined up the two sides by the potentials at their atoms. The insulator's edges are medians over 6 cells of the glass alone, which PET-MAD quenched and r²SCAN relaxed. They are from PBE0 with 1/ε∞ of exact exchange, in one snapshot of PET-MAD's zero-point and 300 K vibrations. The channel's edges are HSE06's at r²SCAN's lattice, with the valence edge raised as spin–orbit coupling raises r²SCAN's. The code is our DFT code, but for the channel's lattice and spin–orbit shift and the glass's ε∞, which are VASP's.", "check_against_measurements": {"summary": "This method failed its check, against internal photoemission from one group on 12 channels and photoemission from seven groups on silicon. Between channels, a change in the insulator's conduction edge over the channel's valence edge was 0.68 eV off (root mean square), where 0.5 was allowed and predicting no change gives 0.70. A change of insulator was 0.69 eV off for electrons, against 0.64, and 0.87 for holes, against 0.92. Without silica, both were about twice as far off as predicting no change. Against internal photoemission, the conduction edges of insulators other than silica lay 0.5 eV too low on silicon, on average, and 0.5 eV too high on germanium. Barriers for holes were 0.7 eV too high on average, and Al₂O₃'s and HfO₂'s on silicon 0.9 to 2.3 eV too high. Nine of the alloy channels weren't compared, SiGe among them. The channel's gap, which the barrier for electrons subtracts, is unchecked, as are the density, the permittivity and the bonds.", "properties": {}}, "caveats": ["The potential feels no long-range field, and it sets where the ions near the interface end up, and so the interface's dipole. Melting eight pairs again in r²SCAN moved their mean barriers by up to 0.7 eV, and the standard errors leave that out.", "A stack has a gap if r²SCAN gives it over 0.3 eV at its one k-point. The others are averaged in, and the mean is unsound if they are the majority.", "By our own rule, a cell is partly crystallised if its cations' strongest Bragg peak is over half a perfect crystal's. Glassy ones have 0.15 to 0.4 of it, and some lie between.", "The hybrid's gaps of these glasses can miss those of real films by about 2 eV either way. Silica's is 9.9 eV against a measured 8.9 (Afanas'ev and Stesmans, 2000)."], "this_stack": {"electron_barrier_ev": 0.602, "hole_barrier_ev": 3.542, "r2scan_gap_at_one_k_point_ev": 0.678}, "mean_of_all_stacks": {"electron_barrier_ev": 0.767, "hole_barrier_ev": 3.377, "percent_with_a_gap": 100.0}, "partly_crystallised": false, "strongest_bragg_peak_of_the_cations": 0.272, "mean_atom_of_the_channel_faces": {"bonds_to_insulator_anions": 2.0, "bonds_to_insulator_cations": 0.125, "bonds_along_the_face": 0.0, "share_with_under_four_bonds": 0.0}, "largest_force_left_ev_angstrom": 0.101, "quench_ps": 13.8, "structure_from_learned_potential": {"lattice_angstrom": [[12.272, 0.0, 0.0], [0.0, 12.272, 0.0], [0.0, 0.0, 33.123]], "sites_fractional": [["Ga", 0.9834, 0.9788, 0.4617], ["Ga", 0.2705, 0.2655, 0.4678], ["Ga", 0.0093, 0.5278, 0.4686], ["Ga", 0.2193, 0.7033, 0.4643], ["Ga", 0.5291, 0.0114, 0.4661], ["Ga", 0.7277, 0.2223, 0.4623], ["Ga", 0.4493, 0.4746, 0.469], ["Ga", 0.7735, 0.7842, 0.4571], ["Sb", 0.1199, 0.3742, 0.4227], ["Sb", 0.3825, 0.1258, 0.4214], ["Sb", 0.1254, 0.8637, 0.4194], ["Sb", 0.365, 0.6138, 0.4151], ["Sb", 0.6078, 0.3706, 0.4224], ["Sb", 0.8772, 0.1252, 0.416], ["Sb", 0.6212, 0.8774, 0.413], ["Sb", 0.8765, 0.6285, 0.417], ["Ga", 0.0034, 0.253, 0.3718], ["Ga", 0.2501, 0.9986, 0.3743], ["Ga", 0.0001, 0.7492, 0.3702], ["Ga", 0.241, 0.4907, 0.3708], ["Ga", 0.4987, 0.2481, 0.3711], ["Ga", 0.7506, 0.0019, 0.3697], ["Ga", 0.4949, 0.7439, 0.3709], ["Ga", 0.7435, 0.4972, 0.3742], ["Sb", 0.125, 0.125, 0.3242], ["Sb", 0.375, 0.375, 0.3242], ["Sb", 0.125, 0.625, 0.3242], ["Sb", 0.375, 0.875, 0.3242], ["Sb", 0.625, 0.125, 0.3242], ["Sb", 0.875, 0.375, 0.3242], ["Sb", 0.625, 0.625, 0.3242], ["Sb", 0.875, 0.875, 0.3242], ["Ga", 0.0, 0.0, 0.2779], ["Ga", 0.25, 0.25, 0.2779], ["Ga", 0.0, 0.5, 0.2779], ["Ga", 0.25, 0.75, 0.2779], ["Ga", 0.5, 0.0, 0.2779], ["Ga", 0.75, 0.25, 0.2779], ["Ga", 0.5, 0.5, 0.2779], ["Ga", 0.75, 0.75, 0.2779], ["Sb", 0.125, 0.375, 0.2316], ["Sb", 0.375, 0.125, 0.2316], ["Sb", 0.125, 0.875, 0.2316], ["Sb", 0.375, 0.625, 0.2316], ["Sb", 0.625, 0.375, 0.2316], ["Sb", 0.875, 0.125, 0.2316], ["Sb", 0.625, 0.875, 0.2316], ["Sb", 0.875, 0.625, 0.2316], ["Ga", 0.0, 0.25, 0.1852], ["Ga", 0.25, 0.0, 0.1852], ["Ga", 0.0, 0.75, 0.1852], ["Ga", 0.25, 0.5, 0.1852], ["Ga", 0.5, 0.25, 0.1852], ["Ga", 0.75, 0.0, 0.1852], ["Ga", 0.5, 0.75, 0.1852], ["Ga", 0.75, 0.5, 0.1852], ["Sb", 0.125, 0.125, 0.1389], ["Sb", 0.375, 0.375, 0.1389], ["Sb", 0.125, 0.625, 0.1389], ["Sb", 0.375, 0.875, 0.1389], ["Sb", 0.625, 0.125, 0.1389], ["Sb", 0.875, 0.375, 0.1389], ["Sb", 0.625, 0.625, 0.1389], ["Sb", 0.875, 0.875, 0.1389], ["Ga", 0.999, 0.0011, 0.0894], ["Ga", 0.2466, 0.2502, 0.0886], ["Ga", 0.0072, 0.4935, 0.0908], ["Ga", 0.2557, 0.743, 0.0926], ["Ga", 0.5027, 0.995, 0.094], ["Ga", 0.7446, 0.2575, 0.0932], ["Ga", 0.5, 0.5001, 0.0887], ["Ga", 0.7494, 0.7497, 0.0906], ["Sb", 0.1325, 0.3835, 0.0364], ["Sb", 0.3734, 0.1076, 0.0479], ["Sb", 0.1409, 0.8737, 0.0486], ["Sb", 0.3844, 0.6343, 0.0423], ["Sb", 0.6275, 0.3705, 0.0405], ["Sb", 0.8687, 0.1469, 0.0451], ["Sb", 0.6252, 0.8834, 0.0444], ["Sb", 0.8803, 0.6182, 0.0463], ["Ga", 0.9685, 0.2943, 0.9919], ["Ga", 0.2783, 0.9769, 0.9923], ["Ga", 0.0422, 0.7212, 0.008], ["Ga", 0.2587, 0.5298, 0.9887], ["Ga", 0.5115, 0.21, 0.0018], ["Ga", 0.7214, 0.0415, 0.9996], ["Ga", 0.4895, 0.7872, 0.9917], ["Ga", 0.7798, 0.4803, 0.9955], ["O", 0.268, 0.1485, 0.6556], ["O", 0.9424, 0.6086, 0.7371], ["O", 0.6634, 0.0863, 0.4831], ["Ti", 0.7812, 0.4471, 0.5224], ["O", 0.553, 0.5655, 0.716], ["O", 0.4854, 0.9714, 0.6945], ["O", 0.9928, 0.9626, 0.8319], ["O", 0.6335, 0.6952, 0.8869], ["Ti", 0.0915, 0.0476, 0.7284], ["Ti", 0.5483, 0.3039, 0.6777], ["O", 0.9142, 0.4887, 0.5084], ["Ti", 0.6623, 0.0551, 0.8379], ["O", 0.1257, 0.2277, 0.8563], ["O", 0.1627, 0.0151, 0.8719], ["O", 0.2606, 0.576, 0.6921], ["Ti", 0.0736, 0.2887, 0.595], ["O", 0.6023, 0.1896, 0.8143], ["O", 0.3709, 0.4862, 0.754], ["O", 0.1544, 0.0607, 0.7852], ["Ti", 0.8826, 0.9203, 0.7874], ["O", 0.1419, 0.6305, 0.9763], ["Ti", 0.3796, 0.6694, 0.5468], ["O", 0.1599, 0.8363, 0.9183], ["O", 0.8148, 0.5793, 0.8682], ["O", 0.1052, 0.1534, 0.5818], ["O", 0.3715, 0.7107, 0.7499], ["Ti", 0.1602, 0.0796, 0.538], ["O", 0.7337, 0.3687, 0.5723], ["O", 0.9858, 0.1921, 0.9528], ["Ti", 0.6949, 0.6915, 0.9423], ["O", 0.3475, 0.8332, 0.9727], ["Ti", 0.5562, 0.8747, 0.5554], ["O", 0.7471, 0.9822, 0.9472], ["Ti", 0.8185, 0.2401, 0.5656], ["O", 0.7791, 0.2944, 0.5068], ["Ti", 0.312, 0.0729, 0.7781], ["O", 0.1572, 0.3723, 0.559], ["O", 0.592, 0.3906, 0.6348], ["O", 0.4623, 0.7128, 0.6725], ["O", 0.7803, 0.8852, 0.74], ["O", 0.015, 0.7514, 0.872], ["O", 0.7688, 0.7746, 0.9809], ["O", 0.8094, 0.4284, 0.6474], ["Ti", 0.0252, 0.3376, 0.8353], ["O", 0.3695, 0.8944, 0.8827], ["Ti", 0.0474, 0.8299, 0.6678], ["O", 0.6901, 0.738, 0.499], ["Ti", 0.6043, 0.0097, 0.9239], ["O", 0.796, 0.2043, 0.6195], ["O", 0.1151, 0.7335, 0.6996], ["O", 0.6184, 0.9325, 0.8676], ["O", 0.9232, 0.961, 0.9918], ["O", 0.2463, 0.017, 0.7228], ["O", 0.485, 0.5685, 0.5104], ["O", 0.3789, 0.1602, 0.7405], ["Ti", 0.3477, 0.0596, 0.8929], ["O", 0.548, 0.8793, 0.937], ["O", 0.945, 0.3064, 0.5673], ["Ti", 0.6276, 0.623, 0.5222], ["O", 0.5962, 0.1074, 0.9727], ["O", 0.1711, 0.3419, 0.6399], ["O", 0.6324, 0.5772, 0.8055], ["O", 0.697, 0.9214, 0.5529], ["Ti", 0.8669, 0.7229, 0.8625], ["Ti", 0.8745, 0.7491, 0.7263], ["O", 0.3505, 0.3775, 0.4962], ["O", 0.6633, 0.6112, 0.6386], ["O", 0.5082, 0.5252, 0.8771], ["O", 0.3189, 0.5885, 0.8339], ["O", 0.9117, 0.3119, 0.7141], ["Ti", 0.6145, 0.6817, 0.68], ["Ti", 0.3913, 0.601, 0.7151], ["O", 0.5296, 0.7255, 0.5542], ["O", 0.514, 0.9095, 0.6062], ["O", 0.9703, 0.8321, 0.7554], ["Ti", 0.6974, 0.4728, 0.6139], ["O", 0.1521, 0.415, 0.83], ["O", 0.8341, 0.1011, 0.5409], ["O", 0.3194, 0.5388, 0.5623], ["O", 0.5202, 0.3032, 0.898], ["Ti", 0.0926, 0.6824, 0.9236], ["Ti", 0.3099, 0.7997, 0.9184], ["O", 0.7731, 0.0138, 0.8095], ["O", 0.5331, 0.3057, 0.7379], ["O", 0.2307, 0.6548, 0.904], ["O", 0.699, 0.1418, 0.8812], ["Ti", 0.3606, 0.5604, 0.8868], ["O", 0.8502, 0.9089, 0.4811], ["Ti", 0.0119, 0.0504, 0.9606], ["Ti", 0.6257, 0.2695, 0.8642], ["Ti", 0.6491, 0.2076, 0.7509], ["O", 0.1421, 0.033, 0.9786], ["O", 0.4141, 0.3852, 0.6826], ["O", 0.3319, 0.4046, 0.8704], ["O", 0.4946, 0.9464, 0.5141], ["O", 0.2387, 0.97, 0.5623], ["O", 0.7872, 0.2244, 0.77], ["O", 0.4923, 0.0812, 0.8932], ["O", 0.423, 0.7026, 0.9059], ["Ti", 0.0838, 0.0869, 0.8316], ["O", 0.9866, 0.7628, 0.9574], ["O", 0.3279, 0.9304, 0.6497], ["O", 0.8362, 0.7958, 0.8175], ["Ti", 0.2645, 0.4916, 0.7993], ["O", 0.2386, 0.1791, 0.5108], ["Ti", 0.3886, 0.3336, 0.9222], ["O", 0.7277, 0.6761, 0.7248], ["O", 0.4173, 0.2903, 0.9716], ["O", 0.9358, 0.3786, 0.8757], ["Ti", 0.8832, 0.4823, 0.91], ["Ti", 0.6433, 0.547, 0.8587], ["O", 0.3311, 0.7617, 0.5888], ["O", 0.8823, 0.3998, 0.9642], ["O", 0.3541, 0.3239, 0.5978], ["O", 0.5686, 0.8377, 0.7576], ["Ti", 0.0871, 0.3176, 0.6873], ["O", 0.975, 0.1964, 0.8141], ["Ti", 0.2669, 0.2821, 0.847], ["Ti", 0.2518, 0.8766, 0.6037], ["O", 0.6313, 0.8356, 0.675], ["Ti", 0.1289, 0.5937, 0.7174], ["O", 0.1158, 0.8317, 0.6196], ["Ti", 0.5261, 0.8043, 0.8802], ["Ti", 0.4708, 0.866, 0.6557], ["Ti", 0.8285, 0.2896, 0.6623], ["O", 0.4625, 0.1924, 0.6638], ["O", 0.0723, 0.1924, 0.723], ["O", 0.9678, 0.3856, 0.784], ["O", 0.999, 0.5629, 0.9151], ["O", 0.9063, 0.7776, 0.6748], ["O", 0.2411, 0.3159, 0.7099], ["Ti", 0.0621, 0.9016, 0.8814], ["O", 0.9873, 0.275, 0.6467], ["O", 0.4868, 0.7658, 0.83], ["O", 0.573, 0.6762, 0.9689], ["Ti", 0.3186, 0.2921, 0.6501], ["O", 0.7695, 0.4606, 0.7455], ["O", 0.3211, 0.1383, 0.829], ["O", 0.1151, 0.6176, 0.4846], ["Ti", 0.7629, 0.0007, 0.5154], ["O", 0.3087, 0.2193, 0.8994], ["O", 0.9677, 0.9626, 0.9155], ["O", 0.3092, 0.3301, 0.7927], ["O", 0.8107, 0.7891, 0.9062], ["O", 0.9466, 0.0544, 0.7555], ["Ti", 0.3664, 0.3294, 0.7391], ["O", 0.0542, 0.4601, 0.7033], ["O", 0.0566, 0.0274, 0.5054], ["O", 0.6963, 0.2528, 0.695], ["Ti", 0.6674, 0.5614, 0.7526], ["Ti", 0.6407, 0.9227, 0.7232], ["O", 0.3119, 0.7315, 0.5065], ["O", 0.3786, 0.9451, 0.7872], ["Ti", 0.3547, 0.0677, 0.6872], ["O", 0.6336, 0.0676, 0.7401], ["O", 0.6921, 0.4003, 0.8603], ["O", 0.3291, 0.0336, 0.9433], ["O", 0.3292, 0.4815, 0.9403], ["Ti", 0.4404, 0.8119, 0.7818], ["O", 0.0525, 0.9706, 0.685], ["Ti", 0.9275, 0.2066, 0.7605], ["O", 0.168, 0.5694, 0.7687], ["O", 0.7553, 0.5516, 0.9446], ["Ti", 0.9194, 0.457, 0.74], ["Ti", 0.8613, 0.865, 0.9547], ["O", 0.7123, 0.5603, 0.5619], ["Ti", 0.2984, 0.3971, 0.5539], ["O", 0.6884, 0.5123, 0.4881]]}, "structure_after_r2scan": {"lattice_angstrom": [[12.272, 0.0, 0.0], [0.0, 12.272, 0.0], [0.0, 0.0, 33.123]], "sites_fractional": [["Ga", 0.9857, 0.98, 0.4632], ["Ga", 0.2717, 0.2637, 0.4672], ["Ga", 0.0132, 0.5312, 0.468], ["Ga", 0.2205, 0.7058, 0.4644], ["Ga", 0.5333, 0.0144, 0.4648], ["Ga", 0.7282, 0.2287, 0.4637], ["Ga", 0.4511, 0.4727, 0.4667], ["Ga", 0.7657, 0.7878, 0.4612], ["Sb", 0.1211, 0.3752, 0.4235], ["Sb", 0.3841, 0.1265, 0.4212], ["Sb", 0.125, 0.865, 0.4201], ["Sb", 0.3642, 0.6145, 0.4152], ["Sb", 0.6099, 0.3716, 0.4221], ["Sb", 0.8794, 0.1291, 0.4182], ["Sb", 0.6231, 0.8787, 0.4126], ["Sb", 0.8735, 0.6338, 0.4199], ["Ga", 0.0045, 0.2539, 0.3719], ["Ga", 0.2499, 0.9984, 0.374], ["Ga", 0.9991, 0.7498, 0.3708], ["Ga", 0.2411, 0.4907, 0.3705], ["Ga", 0.4999, 0.2487, 0.3707], ["Ga", 0.7544, 0.005, 0.3701], ["Ga", 0.495, 0.7439, 0.3708], ["Ga", 0.7457, 0.5004, 0.3746], ["Sb", 0.125, 0.125, 0.3242], ["Sb", 0.375, 0.375, 0.3242], ["Sb", 0.125, 0.625, 0.3242], ["Sb", 0.375, 0.875, 0.3242], ["Sb", 0.625, 0.125, 0.3242], ["Sb", 0.875, 0.375, 0.3242], ["Sb", 0.625, 0.625, 0.3242], ["Sb", 0.875, 0.875, 0.3242], ["Ga", 0.0, 0.0, 0.2779], ["Ga", 0.25, 0.25, 0.2779], ["Ga", 0.0, 0.5, 0.2779], ["Ga", 0.25, 0.75, 0.2779], ["Ga", 0.5, 0.0, 0.2779], ["Ga", 0.75, 0.25, 0.2779], ["Ga", 0.5, 0.5, 0.2779], ["Ga", 0.75, 0.75, 0.2779], ["Sb", 0.125, 0.375, 0.2316], ["Sb", 0.375, 0.125, 0.2316], ["Sb", 0.125, 0.875, 0.2316], ["Sb", 0.375, 0.625, 0.2316], ["Sb", 0.625, 0.375, 0.2316], ["Sb", 0.875, 0.125, 0.2316], ["Sb", 0.625, 0.875, 0.2316], ["Sb", 0.875, 0.625, 0.2316], ["Ga", 0.0, 0.25, 0.1852], ["Ga", 0.25, 0.0, 0.1852], ["Ga", 0.0, 0.75, 0.1852], ["Ga", 0.25, 0.5, 0.1852], ["Ga", 0.5, 0.25, 0.1852], ["Ga", 0.75, 0.0, 0.1852], ["Ga", 0.5, 0.75, 0.1852], ["Ga", 0.75, 0.5, 0.1852], ["Sb", 0.125, 0.125, 0.1389], ["Sb", 0.375, 0.375, 0.1389], ["Sb", 0.125, 0.625, 0.1389], ["Sb", 0.375, 0.875, 0.1389], ["Sb", 0.625, 0.125, 0.1389], ["Sb", 0.875, 0.375, 0.1389], ["Sb", 0.625, 0.625, 0.1389], ["Sb", 0.875, 0.875, 0.1389], ["Ga", 0.9988, 0.0029, 0.0899], ["Ga", 0.2454, 0.2538, 0.0891], ["Ga", 0.0049, 0.4951, 0.0898], ["Ga", 0.254, 0.7469, 0.093], ["Ga", 0.5024, 0.995, 0.0943], ["Ga", 0.7445, 0.2598, 0.0932], ["Ga", 0.5041, 0.495, 0.0903], ["Ga", 0.748, 0.753, 0.0907], ["Sb", 0.1274, 0.3816, 0.0339], ["Sb", 0.3799, 0.1205, 0.049], ["Sb", 0.1377, 0.8756, 0.0461], ["Sb", 0.3746, 0.6184, 0.0457], ["Sb", 0.6341, 0.3789, 0.0391], ["Sb", 0.873, 0.1487, 0.0464], ["Sb", 0.6236, 0.8826, 0.044], ["Sb", 0.8782, 0.6234, 0.0452], ["Ga", 0.9563, 0.3026, 0.9895], ["Ga", 0.2486, 0.0163, 0.9996], ["Ga", 0.0406, 0.7189, 0.0069], ["Ga", 0.2551, 0.5235, 0.987], ["Ga", 0.5241, 0.2169, 0.0031], ["Ga", 0.729, 0.0405, 0.003], ["Ga", 0.4849, 0.758, 0.0023], ["Ga", 0.7758, 0.5008, 0.9906], ["O", 0.29, 0.1506, 0.6544], ["O", 0.9568, 0.6079, 0.734], ["O", 0.6619, 0.0942, 0.4837], ["Ti", 0.7866, 0.4569, 0.5233], ["O", 0.5666, 0.573, 0.7184], ["O", 0.514, 0.9858, 0.6922], ["O", 0.0086, 0.9648, 0.8318], ["O", 0.6404, 0.7014, 0.8816], ["Ti", 0.1082, 0.0504, 0.7277], ["Ti", 0.566, 0.308, 0.6766], ["O", 0.9199, 0.4898, 0.5093], ["Ti", 0.6613, 0.06, 0.8248], ["O", 0.1388, 0.2296, 0.855], ["O", 0.1799, 0.017, 0.8705], ["O", 0.2724, 0.5789, 0.6901], ["Ti", 0.0909, 0.2794, 0.5939], ["O", 0.624, 0.222, 0.8135], ["O", 0.3823, 0.4907, 0.7517], ["O", 0.1704, 0.0654, 0.7843], ["Ti", 0.8896, 0.9242, 0.7865], ["O", 0.1429, 0.63, 0.9763], ["Ti", 0.379, 0.669, 0.547], ["O", 0.1699, 0.8355, 0.9184], ["O", 0.8255, 0.5886, 0.8654], ["O", 0.1279, 0.1438, 0.5847], ["O", 0.3756, 0.7142, 0.747], ["Ti", 0.1702, 0.0714, 0.5379], ["O", 0.7858, 0.3921, 0.5766], ["O", 0.9508, 0.1994, 0.9497], ["Ti", 0.6908, 0.7163, 0.9385], ["O", 0.3689, 0.8069, 0.9707], ["Ti", 0.5795, 0.8613, 0.5491], ["O", 0.7652, 0.9962, 0.9498], ["Ti", 0.8336, 0.2453, 0.5642], ["O", 0.7668, 0.3042, 0.5106], ["Ti", 0.3276, 0.0771, 0.7769], ["O", 0.1717, 0.3636, 0.5576], ["O", 0.6128, 0.3947, 0.6332], ["O", 0.4818, 0.7183, 0.6721], ["O", 0.7892, 0.8992, 0.7415], ["O", 0.0241, 0.7577, 0.8722], ["O", 0.7734, 0.7862, 0.9788], ["O", 0.8247, 0.4315, 0.653], ["Ti", 0.0378, 0.34, 0.8339], ["O", 0.385, 0.8979, 0.8846], ["Ti", 0.0576, 0.8335, 0.6676], ["O", 0.6756, 0.7593, 0.5061], ["Ti", 0.6255, 0.034, 0.9231], ["O", 0.8065, 0.2103, 0.6179], ["O", 0.1269, 0.7382, 0.6994], ["O", 0.5876, 0.9463, 0.8431], ["O", 0.9393, 0.9601, 0.9922], ["O", 0.2615, 0.0204, 0.7213], ["O", 0.4855, 0.5636, 0.5096], ["O", 0.3953, 0.1633, 0.7386], ["Ti", 0.3442, 0.0523, 0.8995], ["O", 0.5986, 0.8831, 0.9206], ["O", 0.969, 0.286, 0.562], ["Ti", 0.6225, 0.6228, 0.5221], ["O", 0.6119, 0.1145, 0.9748], ["O", 0.1888, 0.3385, 0.6381], ["O", 0.6426, 0.562, 0.8085], ["O", 0.7093, 0.9345, 0.554], ["Ti", 0.8761, 0.7315, 0.8622], ["Ti", 0.8898, 0.7481, 0.7263], ["O", 0.3557, 0.3736, 0.4956], ["O", 0.6911, 0.6168, 0.6437], ["O", 0.5178, 0.5217, 0.8815], ["O", 0.3292, 0.5854, 0.8338], ["O", 0.9222, 0.3111, 0.7135], ["Ti", 0.6332, 0.6888, 0.6834], ["Ti", 0.4033, 0.6075, 0.7125], ["O", 0.5258, 0.7173, 0.5559], ["O", 0.5354, 0.8941, 0.6033], ["O", 0.9811, 0.8325, 0.7546], ["Ti", 0.7175, 0.4819, 0.6159], ["O", 0.1651, 0.4162, 0.8275], ["O", 0.8432, 0.1105, 0.5371], ["O", 0.3198, 0.5374, 0.5625], ["O", 0.528, 0.2967, 0.8938], ["Ti", 0.0968, 0.6825, 0.9231], ["Ti", 0.3215, 0.7954, 0.9206], ["O", 0.794, 0.0179, 0.8143], ["O", 0.5468, 0.3145, 0.7368], ["O", 0.2401, 0.6518, 0.9061], ["O", 0.6854, 0.1284, 0.8798], ["Ti", 0.3687, 0.5631, 0.8877], ["O", 0.8501, 0.9113, 0.4818], ["Ti", 0.0059, 0.0696, 0.962], ["Ti", 0.6464, 0.2757, 0.8663], ["Ti", 0.6597, 0.2144, 0.7521], ["O", 0.1295, 0.1007, 0.9859], ["O", 0.431, 0.3894, 0.6805], ["O", 0.342, 0.4013, 0.8699], ["O", 0.5099, 0.9388, 0.5127], ["O", 0.257, 0.9649, 0.561], ["O", 0.8011, 0.22, 0.7681], ["O", 0.4865, 0.0742, 0.91], ["O", 0.4324, 0.7053, 0.8995], ["Ti", 0.0957, 0.0874, 0.8305], ["O", 0.9922, 0.7643, 0.9559], ["O", 0.352, 0.9331, 0.6496], ["O", 0.8477, 0.7992, 0.8155], ["Ti", 0.2761, 0.4934, 0.7977], ["O", 0.2416, 0.1711, 0.5091], ["Ti", 0.3973, 0.331, 0.9207], ["O", 0.7411, 0.6809, 0.7295], ["O", 0.4312, 0.2888, 0.9695], ["O", 0.9498, 0.3844, 0.8734], ["Ti", 0.8814, 0.4868, 0.906], ["Ti", 0.6515, 0.552, 0.8637], ["O", 0.3326, 0.7573, 0.5906], ["O", 0.8751, 0.4119, 0.9615], ["O", 0.3732, 0.3253, 0.5959], ["O", 0.5779, 0.8325, 0.7534], ["Ti", 0.1074, 0.3204, 0.6855], ["O", 0.9884, 0.1988, 0.8132], ["Ti", 0.2807, 0.2813, 0.8457], ["Ti", 0.2662, 0.8787, 0.6044], ["O", 0.6511, 0.8411, 0.6768], ["Ti", 0.1401, 0.5962, 0.7159], ["O", 0.1281, 0.8395, 0.6202], ["Ti", 0.5279, 0.8189, 0.8746], ["Ti", 0.4961, 0.87, 0.6533], ["Ti", 0.8449, 0.2907, 0.6616], ["O", 0.4831, 0.1978, 0.6614], ["O", 0.0867, 0.195, 0.7213], ["O", 0.9792, 0.3869, 0.7821], ["O", 0.9996, 0.5673, 0.9136], ["O", 0.917, 0.7802, 0.6747], ["O", 0.2571, 0.3204, 0.7084], ["Ti", 0.0766, 0.9057, 0.8827], ["O", 0.002, 0.2792, 0.6452], ["O", 0.4881, 0.7562, 0.8248], ["O", 0.5767, 0.6853, 0.9676], ["Ti", 0.3394, 0.2952, 0.6479], ["O", 0.7801, 0.462, 0.7461], ["O", 0.3401, 0.1448, 0.8266], ["O", 0.1196, 0.6178, 0.4857], ["Ti", 0.7663, 0.0096, 0.514], ["O", 0.3159, 0.2148, 0.8997], ["O", 0.987, 0.9737, 0.9166], ["O", 0.3244, 0.3348, 0.7911], ["O", 0.8188, 0.8055, 0.9036], ["O", 0.9642, 0.0567, 0.7555], ["Ti", 0.3824, 0.3366, 0.7382], ["O", 0.0684, 0.4596, 0.7018], ["O", 0.0605, 0.0187, 0.5086], ["O", 0.706, 0.2457, 0.6958], ["Ti", 0.6784, 0.5626, 0.7558], ["Ti", 0.6466, 0.9313, 0.7249], ["O", 0.3148, 0.7337, 0.5068], ["O", 0.3886, 0.9471, 0.7853], ["Ti", 0.3733, 0.0696, 0.6863], ["O", 0.6339, 0.0671, 0.7584], ["O", 0.7164, 0.407, 0.8745], ["O", 0.2981, 0.0126, 0.9464], ["O", 0.3349, 0.4784, 0.9398], ["Ti", 0.4482, 0.8129, 0.7793], ["O", 0.0635, 0.9736, 0.6853], ["Ti", 0.9427, 0.2081, 0.7593], ["O", 0.1792, 0.5724, 0.7667], ["O", 0.7549, 0.5728, 0.94], ["Ti", 0.9294, 0.4556, 0.7377], ["Ti", 0.8707, 0.8728, 0.9539], ["O", 0.7013, 0.5615, 0.5633], ["Ti", 0.3104, 0.3965, 0.5522], ["O", 0.6985, 0.531, 0.4873]]}, "definitions": "The barrier for holes is the channel's valence edge less the insulator's, and that for electrons is the insulator's conduction edge less the channel's. By our own rule, the glass's valence edge passes over one filled level for every 20 anions, which in oxides usually puts it 0.2 to 0.7 eV under the highest, and with nitrogen can put it further. Its conduction edge passes over up to as many empty levels that are spread over fewer than ten atoms.", "run_times": ["r²SCAN and HSE06 on the channel's crystal in our DFT code (8 atoms): 64 s on 16 vCPUs (AMD EPYC).", "melt, quench and vibrations of the glass with PET-MAD, 6 runs (105 atoms): 1,273 to 3,228 s each on 4 vCPUs (AMD EPYC, Intel Xeon).", "r²SCAN relaxation of the glass in our DFT code, 6 runs (105 atoms): 143 to 1,404 s each on 16 vCPUs (AMD EPYC, Intel Xeon).", "levels of the glass in our DFT code, once with HSE06 and twice with dielectric-dependent PBE0, 6 runs (105 atoms): 282 to 732 s each on 16 vCPUs (AMD EPYC).", "melt and quench of the insulator on the channel with PET-MAD, 10 runs (256 atoms): 1,123 to 1,910 s each on 16 vCPUs (AMD EPYC).", "r²SCAN relaxation of the stack in our DFT code, 10 runs (256 atoms): 368 to 821 s each on 16 vCPUs (AMD EPYC, Intel Xeon)."]}